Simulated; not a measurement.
{"formula": "La4Sn5Si2", "space_group": "P2/m", "property": "plasma frequency and Fermi velocity", "method": {"name": "r²SCAN", "program": "The DFT code and BoltzTraP2 26.3.1", "known_error": "In our tests on 28 metals, its plasma frequencies missed the measured ones by 13% in the median and were mostly too high, most of all in the magnets Fe and FeSn, at 1.7 and 2.6 times the measured."}, "notes": ["BoltzTraP2 interpolated the bands from 3724 irreducible k-points. The sums over the Fermi surface are at 300 K, without spin–orbit coupling. The plasma frequency is Drude's, unscreened. All electrons are taken to have one mean free path λ, which isn't calculated. Correlations that make electrons heavier are left out."], "structure": {"cell": {"a": 7.585, "b": 4.57, "c": 8.931, "beta": 93.38}, "sites": [["La", "2m", 0.2638, 0, 0.6023], ["La", "2m", 0.2799, 0, 0.1395], ["Sn", "1b", 0, 0.5, 0], ["Sn", "2n", 0.0611, 0.5, 0.344], ["Sn", "2n", 0.3695, 0.5, 0.868], ["Si", "2n", 0.4185, 0.5, 0.382]], "relaxed_in": "r²SCAN", "starting_structure": "a calculated one from the Alexandria database"}, "values": {"plasma_frequency_eV": 3.04, "rms_fermi_velocity_1e5_m_per_s": 5.29, "resistivity_times_mean_free_path_1e-16_ohm_m2": 29.9, "lowest_plasma_frequency_eV": 2.25, "highest_plasma_frequency_eV": 4.05, "resistivity_times_mean_free_path_along_best_axis_1e-16_ohm_m2": 18.7, "resistivity_times_mean_free_path_along_worst_axis_1e-16_ohm_m2": 48.0}, "ground_state": {"method": "r²SCAN", "program": "dft", "energy_above_hull_meV_per_atom": 27, "magnetic_order": "none"}, "notes_on_the_results": {"notes": ["The plasma frequency is 4.05 eV at 20° from c, 2.53 at 20° from the normal to the bc plane and 2.25 along b, with a root mean square of 3.04. On their own k-mesh, these sums have 0.36 states per eV and atom at the Fermi level.", "The resistivity times λ is 18.7 × 10⁻¹⁶ Ω m² at 16° from [10−1], 38.5 at 23° from the normal to the bc plane and 48.0 along b, with a harmonic mean of 29.9."]}, "run_times": {"this_property": ["r²SCAN single point with band energies, 10 runs (11 atoms, 144 k-points): from 14 s (bands at 72 k-points) to 95 s (bands at 1,862 k-points) on 16 vCPUs (AMD EPYC), summing to 6.3 min.", "BoltzTraP2, band interpolation and Boltzmann transport, 4 runs (11 atoms, 6 bands): from 3 s (72 irreducible k-points) to 9 s (1,368 irreducible k-points) on 4 vCPUs (AMD EPYC), summing to 19 s.", "BoltzTraP2, band interpolation and Boltzmann transport (11 atoms, 6 bands, 3,724 irreducible k-points): 30 s on 32 vCPUs (AMD EPYC).", "Together these used 2.0 vCPU-hours."]}}